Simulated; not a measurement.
{"formula": "CuCr3(PO4)4", "space_group": "Pm", "property": "lattice thermal conductivity", "of": {"temperature_K": 300}, "method": {"name": "the phonons' Boltzmann equation with three-phonon, four-phonon and isotope scattering but none by electrons or spins, and wave-like tunnelling between branches, on forces from r²SCAN+U", "program": "The DFT code, phono3py 4.13 and FourPhonon 1.3, with our own scripts for the force constants", "known_error": "In our test of r²SCAN near 300 K on 44 crystals that are bonded in three dimensions, it lay typically 13% above single crystals' measured values and 50% above polycrystals', and one in ten was off by a factor of 2. None of those was a metal or a magnet, or held hydrogen."}, "notes": ["The conductivity is a mean over directions, for the perfect lattice as it is at 0 K, whether or not that survives to this temperature.", "The force constants were fitted to the forces in 142 randomly displaced supercells, without the long-range forces of Born charges, which need a gap.", "The forces are those of the ferrimagnetic state that was calculated, at 0 K. Heat that the spins carry is left out, and so is their scattering of phonons. That scattering would lower the lattice's part, above all where the spins are disordered.", "The strongest bonds set the cubic forces' share, which says little of a loosely held atom.", "The carriers' medians are weighted by the heat that each mode carries, and that of the free path needn't be the product of the other two. These medians follow whichever modes still carry the heat, so more scattering can raise them.", "Branches are counted from the lowest at each wavevector.", "The phonons' mesh has 315 wavevectors, and a listed mode's share of the heat is that of all its equivalent wavevectors together. The modes nearest Γ also stand for the longer waves that the mesh misses, so their shares, and those of the lowest frequencies, depend on the mesh.", "Tunnelling between branches is in the conductivity, and is left out of the shares of the heat and of the medians.", "The crystal is taken as perfectly ordered, and any mixing of its elements on one kind of site, as in a solid solution, would usually lower the conductivity, and greatly if their masses differ widely.", "An element's sites are numbered in the order in which the structure lists them.", "The heat capacity and the diffusivity too are the vibrations' alone.", "The supercells' electrons are smeared by 0.2 eV, which weakens any anomaly that comes from the Fermi surface.", "Wavevectors q are in the reciprocal axes of the conventional cell.", "The remaining notes are on the crystal's structure and ground state.", "r²SCAN binds monovalent Cu in oxides too weakly against divalent Cu and the metal, by about 0.1 eV for each Cu atom in our test against measurement. So it makes Cu₂O unstable against CuO and Cu, though the real one is stable.", "r²SCAN+U can choose the wrong magnetic order, or give one to a crystal that really has none."], "caution": "Some of these results are doubtful; see the notes after them.", "values": {"conductivity_W_per_m_K": 11, "conductivity_by_axis_W_per_m_K": {"a": 11, "b": 12, "c": 11}, "principal_conductivities_W_per_m_K": [10, 12, 12], "isotopically_pure_conductivity_W_per_m_K": 12, "conductivity_in_100_nm_grains_W_per_m_K": 6.3, "conductivity_by_axis_within_one_100_nm_grain_W_per_m_K": {"a": 6.4, "b": 7.0, "c": 5.4}, "frequency_below_which_heat_is_carried_in_100_nm_grains_cm-1": {"50%": 99, "90%": 197}, "percent_of_heat_by_the_lowest_three_branches_in_100_nm_grains": 65, "lattice_thermal_diffusivity_mm2_per_s": 4.6, "isochoric_heat_capacity_MJ_per_m3_K": 2.5, "heat_carriers": {"median_free_path_nm": 70, "median_speed_km_per_s": 3.8, "median_lifetime_ps": 18, "percent_of_heat_capacity_that_carries_half_the_heat": 0.69}, "frequency_below_which_heat_is_carried_cm-1": {"50%": 71, "90%": 152}, "percent_of_heat_by_frequency_cm-1": {"0 to 50": 29, "50 to 75": 24, "75 to 100": 16, "100 to 125": 14, "125 to 150": 6, "150 to 175": 3, "175 to 200": 2, "200 to 225": 1, "over 225": 4}, "percent_of_heat_by_branch": {"1": 25, "2": 31, "3": 22, "4": 6, "5": 5, "6": 2, "7 to 72": 8}, "modes_that_carry_the_most_heat": [{"branch": 3, "at": "q = (0, 0, 1/5)", "equivalent_wavevectors": 2, "frequency_cm-1": 46, "speed_km_per_s": 5.9, "lifetime_ps": 78, "percent_of_heat": 3.8}, {"branch": 2, "at": "q = (0, 1/7, 0)", "equivalent_wavevectors": 2, "frequency_cm-1": 36, "speed_km_per_s": 4.2, "lifetime_ps": 100, "percent_of_heat": 3.5}, {"branch": 3, "at": "q = (1/9, 0, 0)", "equivalent_wavevectors": 2, "frequency_cm-1": 51, "speed_km_per_s": 6.2, "lifetime_ps": 41, "percent_of_heat": 2.8}, {"branch": 2, "at": "q = (0, 0, 1/5)", "equivalent_wavevectors": 2, "frequency_cm-1": 29, "speed_km_per_s": 4.3, "lifetime_ps": 100, "percent_of_heat": 2.7}, {"branch": 2, "at": "q = (1/9, 1/7, 0)", "equivalent_wavevectors": 4, "frequency_cm-1": 49, "speed_km_per_s": 4.1, "lifetime_ps": 50, "percent_of_heat": 2.6}, {"branch": 2, "at": "q = (0, 1/7, 1/5)", "equivalent_wavevectors": 4, "frequency_cm-1": 48, "speed_km_per_s": 4.3, "lifetime_ps": 41, "percent_of_heat": 2.3}, {"branch": 2, "at": "q = (1/9, 0, 0)", "equivalent_wavevectors": 2, "frequency_cm-1": 31, "speed_km_per_s": 3.9, "lifetime_ps": 86, "percent_of_heat": 2.3}, {"branch": 1, "at": "q = (0, 0, 1/5)", "equivalent_wavevectors": 2, "frequency_cm-1": 27, "speed_km_per_s": 3.8, "lifetime_ps": 92, "percent_of_heat": 1.9}], "heat_capacity_weighted_anharmonic_linewidth_percent_of_frequency": 1.0, "cubic_forces_at_classical_thermal_displacements_percent_of_harmonic": 14, "four_phonon_percent_of_heat_carrying_phonons_scattering": 5, "tunnelling_percent_of_conductivity": 2}, "structure": {"cell": {"a": 4.689, "b": 5.628, "c": 9.693, "beta": 90.45}, "sites": [["Cu", "1a", -0.0637, 0, 0.0265], ["Cr", "1a", 0.3207, 0, 0.5295], ["Cr", "1b", 0.4288, 0.5, 0.0697], ["Cr", "1b", 0.8196, 0.5, 0.5683], ["P", "1a", 0.4801, 0, 0.2101], ["P", "1a", 0.7611, 0, 0.7131], ["P", "1b", 0.2545, 0.5, 0.3853], ["P", "1b", 0.9943, 0.5, 0.8884], ["O", "1a", 0.0781, 0, 0.6875], ["O", "1a", 0.1598, 0, 0.1898], ["O", "1a", 0.5475, 0, 0.3633], ["O", "1a", 0.6968, 0, 0.8648], ["O", "1b", 0.0512, 0.5, 0.7354], ["O", "1b", 0.1879, 0.5, 0.2328], ["O", "1b", 0.5724, 0.5, 0.4099], ["O", "1b", 0.6777, 0.5, 0.9148], ["O", "2c", 0.1021, 0.2891, 0.4632], ["O", "2c", 0.1549, 0.2906, 0.9636], ["O", "2c", 0.6293, 0.215, 0.1369], ["O", "2c", 0.6055, 0.2106, 0.6344]], "relaxed_in": "r²SCAN+U (U = 1 eV on Cr)", "starting_structure": "a calculated one from the Alexandria database"}, "ground_state": {"method": "r²SCAN+U", "program": "dft", "energy_above_hull_meV_per_atom": 41, "magnetic_order": "ferrimagnetic", "kind_of_order_is_decided_in_this_method": false}, "notes_on_the_results": {"notes": ["The direction of the lowest principal value lies 36° from c.", "In r²SCAN+U the crystal has no gap, or one of under 0.1 eV. Heat that electrons carry, which is most of a good metal's, is left out, and so is their scattering of phonons. In our test, InAs, InSb and black phosphorus, whose calculated gaps are under 0.1 eV, came within 13% of their measured conductivities. Cu, TiC and θ-TaN came within 15% of the lattice's part in published calculations that have that scattering, but W was 4 times as high. Al was about 2 to 3.5 times as high as published even without it. TiN, HfN, TaC and NbC, which were checked for their high values, were 4 to 9 times as high as published lattice parts.", "The conductivity would be 5% higher without four-phonon scattering, and unchanged in the relaxation-time approximation.", "Our own correction for the longest sound waves, which phono3py's mesh samples poorly, gives 16% of the conductivity.", "The grains' walls are taken to scatter every phonon. The conductivity in grains includes 0.27 W/(m K) of tunnelling, which was calculated again with the walls' scattering added to the modes' widths. The values by axis within one grain include tunnelling.", "By the fitted force constants, the lowest optical mode at Γ is 88 cm⁻¹, moving the atoms mostly along a, with 44% of its kinetic energy on O, 24% on Cr, 19% on P and 13% on Cu; and the lowest mode of the waves that double the cell, at q = (0, 0, 1/2), is 58 cm⁻¹, moving the atoms mostly along a, with 43% of its kinetic energy on O, 28% on Cr (11% on Cr1 and 11% on Cr3) and 21% on P. A mode can be low because its atoms are heavy, so these shares needn't show which atom is held most loosely.", "A separate calculation of its harmonic spectrum, by frozen waves, found no imaginary mode at its own wavevectors.", "The remaining notes are on the crystal's structure and ground state.", "The magnetic order is undecided, since the lowest states are too close to rank with confidence.", "The crystal has moments on Cu, which has no U, and in our tests on such compounds so narrow a gap in r²SCAN+U was typically a seventh of HSE06's."]}, "run_times": {"this_property": ["Drawing of randomly displaced supercells: 4 s on 4 vCPUs (Intel Xeon).", "r²SCAN+U single point, 146 runs (spin-polarised): from 67 s (72 atoms, 36 k-points) to 11 min (120 atoms, 48 k-points) on 16 vCPUs, summing to 9.9 h.", "phono3py and FourPhonon, phonon Boltzmann transport with three-phonon scattering and randomly sampled four-phonon processes, after a fit of force constants to given forces (24 atoms, 315 three-phonon q-points): 26 min on 16 vCPUs (AMD EPYC).", "Together these used 165 vCPU-hours."]}}